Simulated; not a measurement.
{"formula": "GdSeCl", "space_group": "Pmmn", "property": "magnetic ordering temperature, exchange couplings and magnons", "method": {"name": "r²SCAN+rVV10 fit to collinear orders' energies, with a classical Monte Carlo", "program": "The DFT code and UppASD 6.0.2", "known_error": "Our tests had too few crystals with such spins to give its error."}, "notes": ["The couplings are from the energies of collinear orders, with the relaxed crystal held. 18 runs were made, in cells of up to 24 atoms. The k-meshes have 18 to 48 points.", "The Curie–Weiss temperature is much rougher than an ordering temperature, and can have the wrong sign where couplings compete.", "A coupling's neighbours are the number of such pairs that an atom of its first site has, on average.", "With the same couplings, quantum spins S would have mean-field and Curie–Weiss temperatures (S + 1)/S times as large as these classical ones.", "The model leaves out the spins' dipolar energy, which matters where they order at a few kelvin.", "The remaining notes are on the crystal's structure and ground state.", "The gap in r²SCAN+rVV10 is typically 20 to 30% too narrow, by our tests.", "r²SCAN+rVV10 can choose the wrong magnetic order, or give one to a crystal that really has none."], "caution": "Some of these results are doubtful; see the notes after them.", "structure": {"origin_choice": 2, "cell": {"a": 4.112, "b": 5.642, "c": 7.548}, "sites": [["Gd", "2a", 0.25, 0.25, 0.1623], ["Se", "2b", 0.25, 0.75, 0.1079], ["Cl", "2b", 0.25, 0.75, 0.607]], "relaxed_in": "r²SCAN+rVV10", "starting_structure": "a calculated one, made by putting other elements into a structure from the Materials Project or the Crystallography Open Database and relaxing it with the learned potential PET-OMat"}, "values": {"neel_temperature_K": 4.4, "mean_field_temperature_K": 11, "curie_weiss_temperature_K": -22, "model_keeps_the_order": true, "magnon_bandwidth_meV": 1.2, "fastest_magnon_speed_km_per_s": 0.7, "mean_spins_with_what_they_induce_μB": {"Gd": 7.0}, "chief_couplings": [{"pair": "Gd–Gd", "distance_Å": 4.11, "neighbours": 2, "spins": "opposed", "J_meV": -0.55}, {"pair": "Gd–Gd", "distance_Å": 4.26, "neighbours": 4, "spins": "half opposed", "J_meV": -0.67}, {"pair": "Gd–Gd", "distance_Å": 5.64, "neighbours": 2, "spins": "opposed", "J_meV": -0.91}, {"pair": "Gd–Gd", "distance_Å": 6.98, "neighbours": 4, "spins": "parallel", "J_meV": -0.02}]}, "ground_state": {"method": "r²SCAN+rVV10", "program": "dft", "energy_above_hull_meV_per_atom": 40, "magnetic_order": "antiferromagnetic"}, "notes_on_the_results": {"notes": ["They are fitted to E = −Σ J e·e over pairs of unit vectors, so a positive J favours parallel spins. There are 7 couplings, out to 7.5 Å, which take in those of longer bonds. Of the couplings, 3 are too small to tell from none, and taken as none. The model lacks a coupling between spins two steps apart along a row of neighbours, at 8.2 Å. The fit misses the energies by 0.02 meV per spin, where those energies span 4.3 meV per spin.", "All of one atom's couplings add up to: Gd +2.86 meV. In such a sum each counts as positive where it favours this order. In the model, parallel spins lie 4.3 meV per spin above this order, with the structure held.", "In the model this order is stable against every small turn, so no spiral, canting or other order lies lower. But the coupling that the model lacks, two steps along a row, can turn such an order into a spiral, and usually lowers the ordering temperature. So a spiral isn't ruled out for the crystal.", "In one direction its order has next to no stiffness, since its layers or chains are hardly coupled or since couplings cancel, and a lone layer or chain of such spins never quite orders. So the Monte Carlo's figure is only an estimate: the temperature at which the order spreads across the finite sample that was simulated, or across one of its layers. Whether and where the real crystal orders would depend on its anisotropy and on quantum fluctuations, which are left out. Couplings that oppose this order cancel 33% of those that favour it. The Monte Carlo's figure is sensitive to errors in that share.", "The magnons are from linear spin-wave theory without anisotropy. The lowest branch's long waves travel at up to 0.35 km/s. Another branch, with little or no gap, reaches 0.70 km/s, by the same theory in our own scripts. The second is taken as the magnons' speed.", "The remaining notes are on the crystal's structure and ground state.", "Another structure of this formula, one built by analogy with a form of LaSeCl, in space group Pnma, lies 19 meV per atom below the crystal."]}, "run_times": {"this_property": ["r²SCAN+rVV10 single point, 15 runs (spin-polarised): from 13 s (6 atoms, 48 k-points) to 26 s (12 atoms, 36 k-points) on 4 vCPUs (Intel Xeon), summing to 4.8 min.", "r²SCAN+rVV10 single point, 3 runs (24 atoms, 18 k-points, spin-polarised): 16 to 20 s each on 16 vCPUs (Intel Xeon), summing to 53 s.", "UppASD, classical Heisenberg Monte Carlo temperature scan with the model's ground state and spin waves (4 spins and 24 couplings per cell, supercells of some thousands of spins): 34 s on 16 vCPUs (AMD EPYC).", "Together these used 42 vCPU-minutes."]}}